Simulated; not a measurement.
{"formula": "Li2CuSb", "space_group": "F-43m", "property": "phonon spectrum", "method": {"name": "harmonic phonons by finite displacements in r²SCAN", "program": "The DFT code for the forces and phonopy 4.13 for the interpolation, with our own scripts for the force constants and sums", "known_error": "In our tests of r²SCAN on insulators without moments, the highest optical frequency at Γ, without any longitudinal shift, was typically 1.3% from the measured one (91 crystals) and the entropy at 298 K 1.2% (62), with nine in ten within about 6 and 4%, but one soft polar mode was 30% too low."}, "notes": ["The force constants are from frozen waves at 8 distinct wavevectors, on a superlattice that is at least 17 Å across.", "The LO–TO splitting is from Born charges and ε∞ found by perturbation theory with r²SCAN.", "The optical frequencies at Γ are without the shift of the longitudinal modes.", "The sums over the modes are given whether or not the crystal survives to each temperature, and leave out anharmonicity and thermal expansion.", "An instability between the calculated wavevectors could be missed, as could a weak one to a uniform strain.", "The Debye temperature is that of a Debye spectrum with the same mean frequency, and can lie far from the usual one, which rests on the sound waves.", "The dispersion's lines are in the reciprocal axes of the conventional cell, and run from Γ up to the wave that doubles the primitive cell. A point with * is interpolated, which is least sure for the lowest branches, and can make a real mode imaginary. At ζ = 0 the longitudinal modes have their shift for that direction.", "The values leave out spin–orbit coupling.", "The remaining notes are on the crystal's structure and ground state.", "A real form can lie above another if it is made at high pressure or temperature. DFT can also misrank two forms, as r²SCAN puts rutile above anatase, and hcp Co above bcc.", "With spin–orbit coupling a gap in r²SCAN is usually too narrow, so it needn't be nearer the real one than the gap without."], "caution": "The crystal's structure or ground state is in some doubt; see the notes after the results.", "values": {"has_imaginary_modes": false, "highest_frequency_cm-1": 412, "optical_frequencies_at_gamma_cm-1": [126, 126, 126, 243, 243, 243, 360, 360, 360], "highest_longitudinal_frequency_at_gamma_cm-1": 362, "frequencies_at_zone_boundary_cm-1": {"X": [54, 54, 123, 128, 128, 141, 226, 226, 276, 359, 376, 376], "L": [63, 63, 112, 112, 112, 138, 238, 238, 262, 374, 374, 412]}, "dispersion_cm-1": {"(ζ, 0, 0)": {"ζ = 0": [0, 0, 0, 126, 126, 131, 243, 243, 285, 360, 360, 362], "ζ = 1/4*": [43, 43, 51, 119, 119, 135, 242, 242, 287, 362, 364, 364], "ζ = 1/2": [70, 70, 89, 112, 112, 141, 236, 236, 283, 361, 368, 368], "ζ = 3/4*": [65, 65, 113, 120, 120, 144, 229, 229, 276, 360, 373, 373], "ζ = 1": [54, 54, 123, 128, 128, 141, 226, 226, 276, 359, 376, 376]}, "(ζ, ζ, 0)": {"ζ = 0": [0, 0, 0, 126, 126, 131, 243, 243, 285, 360, 360, 362], "ζ = 1/4*": [30, 59, 78, 120, 126, 126, 239, 240, 282, 363, 364, 377], "ζ = 1/2": [49, 89, 96, 124, 126, 140, 225, 236, 274, 356, 371, 396], "ζ = 3/4*": [53, 95, 108, 121, 127, 146, 222, 230, 275, 350, 377, 389], "ζ = 1": [54, 54, 123, 128, 128, 141, 226, 226, 276, 359, 376, 376]}, "(ζ, ζ, ζ)": {"ζ = 0": [0, 0, 0, 126, 126, 131, 243, 243, 285, 360, 360, 362], "ζ = 1/8*": [27, 27, 57, 124, 124, 129, 242, 242, 283, 362, 362, 369], "ζ = 1/4": [47, 47, 92, 121, 121, 131, 240, 240, 274, 367, 367, 388], "ζ = 3/8*": [58, 58, 105, 115, 115, 139, 239, 239, 265, 372, 372, 405], "ζ = 1/2": [63, 63, 112, 112, 112, 138, 238, 238, 262, 374, 374, 412]}}, "density_of_states": {"bin_width_cm-1": 25, "percent_of_modes": [0, 2, 10, 9, 16, 14, 0, 0, 3, 14, 4, 4, 0, 1, 14, 9, 1]}, "mean_frequency_cm-1": 206, "mean_frequency_by_element_cm-1": {"Li": 302, "Cu": 106, "Sb": 115}, "debye_temperature_of_the_mean_frequency_K": 396, "widest_gap_cm-1": 74, "branch_groups": [{"branches": 6, "range_cm-1": [0, 146], "kinetic_energy_percent": {"Cu": 48, "Sb": 47}}, {"branches": 2, "range_cm-1": [220, 243], "kinetic_energy_percent": {"Li": 92}}, {"branches": 1, "range_cm-1": [262, 287], "kinetic_energy_percent": {"Li": 97}}, {"branches": 3, "range_cm-1": [346, 412], "kinetic_energy_percent": {"Li": 98}}], "zero_point_energy_meV_per_atom": 38.4, "vibrational_free_energy_meV_per_atom": {"50 K": 38, "100 K": 34, "200 K": 17, "298 K": -10, "600 K": -135, "1000 K": -359}, "vibrational_entropy_J_per_K_mol_atoms": {"50 K": 3.4, "100 K": 10.4, "200 K": 22.2, "298 K": 30.8, "600 K": 47.3, "1000 K": 59.9}, "isochoric_heat_capacity_J_per_K_mol_atoms": {"50 K": 6.7, "100 K": 13.6, "200 K": 20.2, "298 K": 22.5, "600 K": 24.3, "1000 K": 24.7}, "isochoric_specific_heat_at_298_K_J_per_g_K": 0.453, "mean_on_site_force_constant_N_per_m": {"Li": 40, "Cu": 47, "Sb": 114}, "rms_displacement_along_one_axis_at_298_K_Å": {"Li": 0.144, "Cu": 0.121, "Sb": 0.091}, "rms_displacement_along_one_axis_at_0_K_Å": {"Li": 0.095, "Cu": 0.053, "Sb": 0.038}}, "structure": {"cell": {"a": 6.298}, "sites": [["Li", "4a", 0, 0, 0], ["Li", "4c", 0.25, 0.25, 0.25], ["Cu", "4b", 0.5, 0.5, 0.5], ["Sb", "4d", 0.75, 0.75, 0.75]], "relaxed_in": "r²SCAN", "starting_structure": "a calculated one from the Materials Project"}, "ground_state": {"method": "r²SCAN", "program": "dft", "energy_above_hull_meV_per_atom": 33, "magnetic_order": "none"}, "notes_on_the_results": {"notes": ["The zone's boundary is listed only where a wave doubles the cell. The softest mode there has 46% of its kinetic energy on Sb and 45% on Cu, and moves the atoms mostly across the wavevector.", "The remaining notes are on the crystal's structure and ground state.", "Another structure of this formula, one built by analogy with a form of Li₂CuAs, in space group P6_3/mmc, lies 7 meV per atom below the crystal.", "Without spin–orbit coupling, a narrow gap in r²SCAN of a compound of Sb, Te, Hg or Tl can be too wide as well as too narrow."]}, "run_times": {"this_property": ["r²SCAN single point, 5 runs (4 atoms, 1,024 k-points): 8 to 29 s each on 4 vCPUs (AMD EPYC), summing to 2.0 min.", "r²SCAN single point, 27 runs: from 14 s (8 atoms, 512 k-points) to 29 s (16 atoms, 256 k-points) on 16 vCPUs (AMD EPYC), summing to 10 min.", "r²SCAN DFPT permittivity and Born charges with their ground state (4 atoms, 7×7×7 k-mesh, 10×10×10 k-mesh for the density and further k-points of its own for the field's response): 54 s on 4 vCPUs (AMD EPYC).", "phonopy, phonon spectrum and thermal properties from given force constants (4 atoms): 2 s on 4 vCPUs (AMD EPYC).", "phonopy, phonon density of states from given force constants (4 atoms): 3 s on 4 vCPUs (AMD EPYC).", "phonopy, phonon dispersion from given force constants (4 atoms): 1 s on 4 vCPUs (AMD EPYC).", "Together these used 3.0 vCPU-hours."]}}